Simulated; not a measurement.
{"formula": "ScF3", "space_group": "Pm-3m", "property": "the elastic constants, and the bulk, shear and Young's moduli", "method": {"name": "small strains, starting from the crystal as relaxed in revTPSS", "program": "VASP 6.6.1", "run_in": "revTPSS", "as_run": ["VASP strained the relaxed crystal, in revTPSS."], "in_general": "The cell is strained slightly along each independent direction, its atoms are relaxed, and the elastic constants are read from the stresses, in the ground state's own method and magnetic order. The moduli are Hill's means for a dense polycrystal at 0 K. They say how a perfect crystal gives at first, and nothing of when it yields or breaks. Our DFT code, VASP or ABINIT gives the forces and stresses, and our own scripts fit the constants to them. Outside our DFT code they also relax the atoms, and they correct VASP's stress for its cutoff."}, "notes": ["VASP strained the relaxed crystal, in revTPSS."], "caution": "Some of these results are doubtful; see the notes after them.", "structure": {"cell": {"a": 4.053}, "sites": [["Sc", "1a", 0, 0, 0], ["F", "3d", 0.5, 0, 0]], "relaxed_in": "revTPSS", "starting_structure": "a measured one from the Crystallography Open Database"}, "values": {"bulk_modulus_in_GPa": 93, "shear_modulus_in_GPa": 42, "Young's_modulus_in_GPa": 109}, "notes_on_the_results": {"notes": ["Elastic constants in GPa (atoms relaxed under strains of about 1%): C₁₁ = 245, C₁₂ = 16.3, C₄₄ = 18.0.", "A polycrystal, by Hill's mean: bulk modulus 92.6 GPa, shear modulus 41.8 GPa, Young's modulus 109 GPa, Poisson's ratio 0.30. The crystal is so anisotropic that the mean is only a rough guide, since Reuss's and Voigt's bounds put the shear modulus between 27.1 and 56.6 GPa."]}, "run_times": {"this_calculation": ["The learned potential PET-OMat, finite-difference Hessian to precondition DFT's relaxation, 2 runs (4 atoms): 1 s each on 4 vCPUs (Intel Xeon).", "VASP, revTPSS relaxation in a fixed cell for the elastic constants, 2 runs (4 atoms, 256 k-points, 1 step): 39 to 54 s each on 4 vCPUs.", "Together these used 6.3 vCPU-minutes."]}}